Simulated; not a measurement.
{"formula": "Co21Ga2B6", "space_group": "Fm-3m", "property": "lattice thermal conductivity", "of": {"temperature_K": 300}, "method": {"name": "the phonons' Boltzmann equation with three-phonon, four-phonon and isotope scattering but none by electrons or spins, and wave-like tunnelling between branches, on forces from r²SCAN", "program": "The DFT code, phono3py 4.13 and FourPhonon 1.3, with our own scripts for the force constants", "known_error": "In our test on six metals, against the lattice's part in published calculations that have the electrons' scattering, three came within 15% and three were about 2 to 4 times too high, and four carbides and nitrides that we checked for their high values were 4 to 9 times too high."}, "notes": ["The crystal is taken as perfectly ordered, and any mixing of its elements on one kind of site, as in a solid solution, would usually lower the conductivity, and greatly if their masses differ widely.", "The conductivity is a mean over directions, for the perfect lattice as it is at 0 K, whether or not that survives to this temperature.", "The force constants were fitted to the forces in 28 randomly displaced supercells, without the long-range forces of Born charges, which need a gap.", "The forces are those of the ferromagnetic state that was calculated, at 0 K. Heat that the spins carry is left out, and so is their scattering of phonons. That scattering would lower the lattice's part, above all where the spins are disordered.", "In r²SCAN the crystal has no gap, or one of under 0.1 eV. Heat that electrons carry, which is most of a good metal's, is left out, and so is their scattering of phonons. In our test, InAs, InSb and black phosphorus, whose calculated gaps are under 0.1 eV, came within 13% of their measured conductivities. Cu, TiC and θ-TaN came within 15% of the lattice's part in published calculations that have that scattering, but W was 4 times as high. Al was about 2 to 3.5 times as high as published even without it. TiN, HfN, TaC and NbC, which were checked for their high values, were 4 to 9 times as high as published lattice parts.", "The strongest bonds set the cubic forces' share, which says little of a loosely held atom.", "The carriers' medians are weighted by the heat that each mode carries, and that of the free path needn't be the product of the other two. These medians follow whichever modes still carry the heat, so more scattering can raise them.", "Branches are counted from the lowest at each wavevector.", "The phonons' mesh has 125 wavevectors, and a listed mode's share of the heat is that of all its equivalent wavevectors together. The modes nearest Γ also stand for the longer waves that the mesh misses, so their shares, and those of the lowest frequencies, depend on the mesh.", "Tunnelling between branches is in the conductivity, and is left out of the shares of the heat and of the medians.", "The grains' walls are taken to scatter every phonon.", "An element's sites are numbered in the order in which the structure lists them.", "The heat capacity and the diffusivity too are the vibrations' alone.", "The supercells' electrons are smeared by 0.2 eV, which weakens any anomaly that comes from the Fermi surface.", "Wavevectors q are in the reciprocal axes of the conventional cell.", "The remaining notes are on the crystal's structure and ground state.", "r²SCAN puts the magnetic metals Cr, Fe and Co too low in energy beside many of their compounds, so one that has been made can seem unstable, most of all where that element is among its competing phases.", "r²SCAN can give a metal moments that are too large, or that the real one lacks, and can choose the wrong order."], "structure": {"cell": {"a": 10.395}, "sites": [["Co", "4a", 0, 0, 0], ["Co", "32f", 0.3818, 0.3818, 0.3818], ["Co", "48h", 0, 0.1703, 0.1703], ["Ga", "8c", 0.25, 0.25, 0.25], ["B", "24e", 0.2779, 0, 0]], "relaxed_in": "r²SCAN", "starting_structure": "a calculated one from the Materials Project"}, "values": {"conductivity_W_per_m_K": 4.1, "isotopically_pure_conductivity_W_per_m_K": 4.3, "conductivity_in_100_nm_grains_W_per_m_K": 3.1, "frequency_below_which_heat_is_carried_in_100_nm_grains_cm-1": {"50%": 71, "90%": 211}, "percent_of_heat_by_the_lowest_three_branches_in_100_nm_grains": 61, "lattice_thermal_diffusivity_mm2_per_s": 1.1, "isochoric_heat_capacity_MJ_per_m3_K": 3.66, "heat_carriers": {"median_free_path_nm": 21, "median_speed_km_per_s": 2.9, "median_lifetime_ps": 7.3, "percent_of_heat_capacity_that_carries_half_the_heat": 0.58}, "frequency_below_which_heat_is_carried_cm-1": {"50%": 71, "90%": 198}, "percent_of_heat_by_frequency_cm-1": {"0 to 50": 29, "50 to 75": 33, "75 to 100": 11, "100 to 125": 9, "125 to 150": 3, "150 to 175": 3, "175 to 200": 3, "200 to 225": 5, "225 to 250": 3, "over 250": 3}, "percent_of_heat_by_branch": {"1": 22, "2": 25, "3": 23, "4": 1, "5": 1, "6": 1, "7 to 87": 28}, "modes_that_carry_the_most_heat": [{"branch": 3, "at": "q = (1/5, 1/5, 1/5)", "equivalent_wavevectors": 8, "frequency_cm-1": 71, "speed_km_per_s": 5.8, "lifetime_ps": 9.8, "percent_of_heat": 14.9}, {"branch": 1, "at": "q = (1/5, 1/5, 1/5)", "equivalent_wavevectors": 8, "frequency_cm-1": 34, "speed_km_per_s": 2.9, "lifetime_ps": 19, "percent_of_heat": 7.5}, {"branch": 2, "at": "q = (1/5, 1/5, 1/5)", "equivalent_wavevectors": 8, "frequency_cm-1": 34, "speed_km_per_s": 2.9, "lifetime_ps": 19, "percent_of_heat": 7.5}, {"branch": 3, "at": "q = (2/5, 0, 0)", "equivalent_wavevectors": 6, "frequency_cm-1": 76, "speed_km_per_s": 5.4, "lifetime_ps": 7.4, "percent_of_heat": 6.9}, {"branch": 1, "at": "q = (2/5, 0, 0)", "equivalent_wavevectors": 6, "frequency_cm-1": 45, "speed_km_per_s": 3.3, "lifetime_ps": 16, "percent_of_heat": 5.8}, {"branch": 2, "at": "q = (2/5, 0, 0)", "equivalent_wavevectors": 6, "frequency_cm-1": 45, "speed_km_per_s": 3.3, "lifetime_ps": 16, "percent_of_heat": 5.8}, {"branch": 1, "at": "q = (3/5, 1/5, 1/5)", "equivalent_wavevectors": 24, "frequency_cm-1": 64, "speed_km_per_s": 2.7, "lifetime_ps": 7.0, "percent_of_heat": 4.9}, {"branch": 8, "at": "q = (2/5, 2/5, 0)", "equivalent_wavevectors": 12, "frequency_cm-1": 107, "speed_km_per_s": 4.0, "lifetime_ps": 4.8, "percent_of_heat": 4.1}], "heat_capacity_weighted_anharmonic_linewidth_percent_of_frequency": 1.3, "cubic_forces_at_classical_thermal_displacements_percent_of_harmonic": 18, "four_phonon_percent_of_heat_carrying_phonons_scattering": 9, "tunnelling_percent_of_conductivity": 10}, "ground_state": {"method": "r²SCAN", "program": "dft", "energy_above_hull_meV_per_atom": 33, "magnetic_order": "ferromagnetic"}, "notes_on_the_results": {"notes": ["The conductivity would be 10% higher without four-phonon scattering, and unchanged in the relaxation-time approximation.", "Our own correction for the longest sound waves, which phono3py's mesh samples poorly, gives 20% of the conductivity.", "Tunnelling isn't calculated again for the mean values without four-phonon scattering, with one isotope of each element and in grains, but is held at 0.41 W/(m K).", "By the fitted force constants, the lowest optical mode at Γ is 93 cm⁻¹, with 59% of its kinetic energy on Ga and 41% on Co (41% on Co2); and the lowest mode of the waves that double the cell, at L, is 70 cm⁻¹, moving the atoms mostly along the wavevector, with 54% of its kinetic energy on Ga and 46% on Co (45% on Co2).", "A separate calculation of its harmonic spectrum, by frozen waves, found no imaginary mode at its own wavevectors."]}, "run_times": {"this_property": ["Drawing of randomly displaced supercells: 2 s on 4 vCPUs (AMD EPYC).", "r²SCAN single point, 30 runs (spin-polarised): from 4.0 min to 10 min (both of those: 116 atoms, 16 k-points) on 16 vCPUs (AMD EPYC), summing to 3.1 h.", "r²SCAN single point, 2 runs (145 atoms, 50 k-points, spin-polarised): 9.4 to 12 min each on 32 vCPUs (AMD EPYC).", "phono3py and FourPhonon, phonon Boltzmann transport with three-phonon scattering and randomly sampled four-phonon processes, after a fit of force constants to given forces (29 atoms, 125 three-phonon q-points): 86 s on 16 vCPUs (AMD EPYC).", "Together these used 61 vCPU-hours."]}}